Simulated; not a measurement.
{"formula": "NaAg2RhF6", "space_group": "R-3", "property": "spin–orbit splittings at the band edges", "method": {"name": "r²SCAN with spin–orbit coupling", "program": "dft", "known_error": "In our tests on 11 semiconductors with no atom heavier than tellurium, r²SCAN's split-off energies were typically 5% under the measured ones (in Carrier and Wei, arXiv:cond-mat/0403409), while its gaps are usually too narrow, and its spin splittings have had only one test against measurement (Sakano et al., arXiv:1205.3005)."}, "notes": ["The bands, and so the gap, were made self-consistent with spin–orbit coupling, with no atom moved.", "The crystal has an inversion, which with time reversal keeps every level twofold, so no band's spins are split.", "Coordinates of k are in the reciprocal axes of the conventional cell.", "The remaining notes are on the crystal's structure and ground state.", "r²SCAN puts Cu's and Ag's filled d levels too high, so such a compound's gap is typically 1 to 2 eV too narrow, and can close."], "caution": "Some of these results are doubtful; see the notes after them.", "values": {"r²SCAN_gap_without_the_coupling_eV": 2.12, "r²SCAN_gap_with_the_coupling_eV": 2.07, "valence_top_at": "zone-boundary point k = (0, 0.5, 1)", "conduction_bottom_at": "Γ", "valence_spin_splitting_meV": 0, "valence_spin_splitting_coefficient_α_eV_Å": 0, "conduction_spin_splitting_meV": 0, "conduction_spin_splitting_coefficient_α_eV_Å": 0}, "structure": {"cell": {"a": 5.836, "c": 13.632}, "sites": [["Na", "3a", 0, 0, 0], ["Ag", "6c", 0, 0, 0.2528], ["Rh", "3b", 0, 0, 0.5], ["F", "18f", 0.0271, 0.4173, 0.2476]], "relaxed_in": "r²SCAN", "starting_structure": "a calculated one from the Alexandria database"}, "ground_state": {"method": "r²SCAN", "program": "dft", "energy_above_hull_meV_per_atom": 0, "magnetic_order": "none"}, "notes_on_the_results": {"notes": ["Without the coupling, the valence edge at the zone-boundary point k = (0, 0.5, 1) has three levels within 274 meV. With it, the second pair of levels there lies 179 meV lower than the first, and the third 352 meV lower. The closest fit to one threefold level has a split-off energy of 186 meV, with the reverse of the coupling's sign in p orbitals. That doesn't count as a value, since unrelated levels can fit an energy so far under their spread by chance.", "Without the coupling, the conduction edge isn't a threefold level that lies clear of the other bands, so it gets no split-off energy."]}, "run_times": {"this_property": ["r²SCAN+SOC single point with band energies (10 atoms, 4×4×4 k-mesh, with a search for the band edges over many further k-points): 5 s on 16 vCPUs (Intel Xeon)."]}}